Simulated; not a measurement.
{"material": "amorphous Mg₂Sc₂O₅ on monolayer WS₂", "family": "amorphous insulators on monolayer channels", "design": {"channel": "WS2", "host": "Mg", "guest": "Sc", "share": 0.5, "nitrogen": 0}, "what": "one periodic stack of amorphous Mg₂Sc₂O₅ and monolayer WS₂, with two interfaces", "formula": "Mg28Sc28W12H8O74S24", "method": "A stack is periodic, with one perfect trigonal prismatic sheet of 12 formula units between the two faces of a film of the insulator. The film was melted and quenched alone by the learned potential PET-MAD, with every mass set to 25 u, and four hydrogens on each face, which extra anions balance (two H₂O in an oxide). Restraints kept it within 21 Å, the anions apart, and each hydrogen on an anion near its face. That potential, with D3's dispersion, laid the sheet on the film and set the stack's height. Then r²SCAN+rVV10 relaxed its atoms for up to about eight steps at Γ, and r²SCAN at one other k-point lined up the sheet and the film's middle by the potentials at their atoms. The insulator's edges are medians over 6 cells of the glass alone, which PET-MAD quenched and r²SCAN relaxed. They are from PBE0 with 1/ε∞ of exact exchange, in one snapshot of PET-MAD's zero-point and 300 K vibrations. The sheet is cut from the 2H crystal, as r²SCAN+rVV10 relaxes that. Its edges are the free sheet's in HSE06, each moved as spin–orbit coupling moves r²SCAN's. The code is our DFT code, but for the crystal, the spin–orbit shifts and the glass's ε∞, which are VASP's.", "check_against_measurements": {"summary": "This method failed its check, against 20 barriers for holes by photoemission on MoS₂ and WS₂ of one or more layers. A change of insulator was 1.31 eV off (root mean square), where 0.5 was allowed and predicting no change gives 1.28. The values were 1.0 eV off, and the worst, one each of TiO₂ and ZnO, 2.5 eV. Three changes of channel on silica were 0.95 eV off, against 0.57. Six conduction edges by internal photoemission were from 0.4 eV too low to 1.4 eV too high. These figures are from before hydrogen was tethered to the anions in the melt. The channel's gap, which the barrier for electrons subtracts, is unchecked, as are the density, the permittivity and the bonds.", "properties": {}}, "caveats": ["The barriers rest on the dipoles of the film's faces, which the potential and the assumed amount of hydrogen set, and the standard errors leave that out. The potential feels no long-range field, and nothing keeps a film unpolarised. So a stack's barriers are for the film's middle, between faces whose own can differ by 2 eV. An insulator that is grown on a sheet may meet it quite differently, and its screening of the sheet's gap isn't included.", "A stack has a gap if r²SCAN gives it over 0.3 eV at its one k-point. The others are averaged in, and the mean is unsound if they are the majority.", "By our own rule, a cell is partly crystallised if its cations' strongest Bragg peak is over half a perfect crystal's. Glassy ones have 0.15 to 0.4 of it, and some lie between.", "The hybrid's gaps of these glasses can miss those of real films by about 2 eV either way. Silica's is 9.9 eV against a measured 8.9 (Afanas'ev and Stesmans, 2000).", "The quick quench leaves defects in some films, such as molecules of water, or silicon with under four anions."], "this_stack": {"electron_barrier_ev": 2.981, "hole_barrier_ev": 0.701, "r2scan_gap_at_one_k_point_ev": 1.711}, "mean_of_all_stacks": {"electron_barrier_ev": 2.546, "hole_barrier_ev": 1.136, "percent_with_a_gap": 100.0}, "partly_crystallised": false, "strongest_bragg_peak_of_the_cations": 0.227, "closest_pair_across_without_hydrogen": {"atoms": "S–O", "angstrom": 3.1}, "hydrogens_on_no_anion": 0, "oxygens_with_two_or_more_hydrogens": 0, "quench_ps": 14.7, "structure_from_learned_potential": {"lattice_angstrom": [[10.97, 0.0, 0.0], [-5.485, 9.5, 0.0], [0.0, 0.0, 25.576]], "sites_fractional": [["W", 0.1621, 0.6608, 0.0566], ["S", 0.8291, 0.326, 0.995], ["S", 0.8281, 0.3276, 0.1172], ["W", 0.3281, 0.9935, 0.0561], ["S", 0.9964, 0.6612, 0.9949], ["S", 0.9945, 0.6605, 0.1172], ["W", 0.1628, 0.1603, 0.0568], ["S", 0.8282, 0.8279, 0.9954], ["S", 0.8288, 0.8271, 0.1176], ["W", 0.3274, 0.4927, 0.0574], ["S", 0.9965, 0.1613, 0.9967], ["S", 0.9956, 0.1608, 0.1178], ["W", 0.495, 0.8282, 0.0575], ["S", 0.1624, 0.494, 0.9959], ["S", 0.1615, 0.4946, 0.1182], ["W", 0.4946, 0.3262, 0.0557], ["S", 0.1617, 0.9941, 0.9948], ["S", 0.1619, 0.9934, 0.1174], ["W", 0.6628, 0.6611, 0.0565], ["S", 0.3282, 0.3277, 0.9956], ["S", 0.3299, 0.3269, 0.1179], ["W", 0.8283, 0.9937, 0.057], ["S", 0.4936, 0.6605, 0.9975], ["S", 0.496, 0.6605, 0.1181], ["W", 0.6617, 0.16, 0.0563], ["S", 0.3294, 0.8268, 0.9956], ["S", 0.3279, 0.828, 0.1179], ["W", 0.8301, 0.494, 0.0554], ["S", 0.4953, 0.16, 0.9948], ["S", 0.495, 0.1607, 0.117], ["W", 0.9955, 0.8274, 0.0561], ["S", 0.6617, 0.4945, 0.9949], ["S", 0.663, 0.4924, 0.1155], ["W", 0.9956, 0.328, 0.0569], ["S", 0.6613, 0.9925, 0.9961], ["S", 0.6626, 0.9952, 0.1181], ["Mg", 0.16, 0.7612, 0.6958], ["O", 0.427, 0.3891, 0.6125], ["O", 0.6481, 0.5517, 0.6948], ["Mg", 0.8063, 0.6922, 0.6498], ["O", 0.5732, 0.2335, 0.6385], ["Sc", 0.2878, 0.1603, 0.4953], ["O", 0.2197, 0.0394, 0.6466], ["O", 0.8845, 0.474, 0.2777], ["Sc", 0.8223, 0.9577, 0.646], ["O", 0.4913, 0.8452, 0.7996], ["Sc", 0.6333, 0.2571, 0.4654], ["O", 0.6105, 0.4587, 0.3202], ["Sc", 0.1994, 0.6435, 0.5636], ["Mg", 0.3189, 0.4303, 0.5585], ["Mg", 0.6354, 0.8445, 0.7475], ["O", 0.6614, 0.9921, 0.6862], ["O", 0.3367, 0.3387, 0.3355], ["O", 0.9011, 0.601, 0.3861], ["O", 0.8476, 0.1201, 0.5956], ["Sc", 0.8344, 0.7022, 0.7596], ["O", 0.3698, 0.5737, 0.421], ["Mg", 0.6105, 0.3563, 0.7075], ["O", 0.7299, 0.8815, 0.515], ["Mg", 0.5863, 0.0033, 0.4115], ["O", 0.2169, 0.8563, 0.3233], ["Sc", 0.5011, 0.5172, 0.4585], ["Mg", 0.7525, 0.5376, 0.263], ["Mg", 0.7341, 0.6047, 0.3679], ["Mg", 0.9987, 0.5158, 0.8052], ["O", 0.9545, 0.3142, 0.7843], ["Mg", 0.771, 0.8695, 0.8475], ["Mg", 0.4288, 0.9877, 0.5336], ["O", 0.3204, 0.0371, 0.8118], ["O", 0.0577, 0.8092, 0.7455], ["Mg", 0.3976, 0.0867, 0.6785], ["O", 0.6304, 0.206, 0.7529], ["Mg", 0.026, 0.7834, 0.3521], ["Mg", 0.9549, 0.3776, 0.5113], ["O", 0.1361, 0.5332, 0.4914], ["O", 0.026, 0.4538, 0.5865], ["O", 0.3603, 0.6137, 0.5951], ["O", 0.3009, 0.13, 0.416], ["O", 0.8637, 0.3979, 0.8628], ["Sc", 0.8919, 0.1926, 0.4167], ["O", 0.6151, 0.6967, 0.8861], ["Mg", 0.8355, 0.1819, 0.8447], ["O", 0.1657, 0.7009, 0.8251], ["O", 0.9745, 0.8997, 0.3925], ["Sc", 0.1256, 0.8583, 0.8154], ["Sc", 0.4614, 0.485, 0.287], ["Mg", 0.2847, 0.72, 0.3246], ["O", 0.315, 0.5057, 0.798], ["Mg", 0.6904, 0.1433, 0.6308], ["Mg", 0.9035, 0.5442, 0.5836], ["Mg", 0.5124, 0.725, 0.3747], ["Mg", 0.6888, 0.3449, 0.8164], ["O", 0.5358, 0.143, 0.3872], ["O", 0.3744, 0.916, 0.7151], ["O", 0.1858, 0.8162, 0.432], ["O", 0.4526, 0.6994, 0.7068], ["O", 0.7776, 0.3958, 0.5235], ["O", 0.8713, 0.2476, 0.3361], ["O", 0.9106, 0.1868, 0.4951], ["O", 0.6421, 0.76, 0.6204], ["O", 0.8357, 0.8454, 0.707], ["Mg", 0.9353, 0.5006, 0.7009], ["Mg", 0.7301, 0.0565, 0.5293], ["O", 0.8533, 0.7183, 0.4821], ["O", 0.9714, 0.6594, 0.6533], ["Sc", 0.5844, 0.3628, 0.58], ["O", 0.4053, 0.624, 0.3111], ["Sc", 0.9324, 0.4517, 0.3576], ["O", 0.2562, 0.7957, 0.6245], ["O", 0.6495, 0.6922, 0.4057], ["Mg", 0.9664, 0.0145, 0.7574], ["Mg", 0.4825, 0.2933, 0.3719], ["Sc", 0.452, 0.8406, 0.6562], ["O", 0.7365, 0.5624, 0.5896], ["O", 0.1423, 0.5498, 0.3616], ["O", 0.0506, 0.7076, 0.5446], ["O", 0.5945, 0.0639, 0.4826], ["O", 0.8391, 0.0435, 0.89], ["O", 0.6137, 0.4237, 0.4312], ["Sc", 0.5284, 0.7653, 0.5505], ["O", 0.8525, 0.3111, 0.672], ["O", 0.5953, 0.5318, 0.2243], ["O", 0.6279, 0.1452, 0.8505], ["Sc", 0.2627, 0.6797, 0.446], ["O", 0.422, 0.838, 0.3836], ["Sc", 0.2548, 0.2365, 0.651], ["Sc", 0.3111, 0.6823, 0.7756], ["O", 0.3976, 0.2477, 0.7146], ["O", 0.4851, 0.2137, 0.5226], ["Sc", 0.3422, 0.2205, 0.7885], ["O", 0.9365, 0.8562, 0.8202], ["Sc", 0.8109, 0.8614, 0.4411], ["O", 0.144, 0.2451, 0.5853], ["O", 0.5534, 0.9657, 0.5865], ["Mg", 0.9886, 0.0943, 0.5426], ["O", 0.065, 0.0341, 0.4842], ["Sc", 0.2357, 0.4281, 0.3712], ["O", 0.7514, 0.9901, 0.4039], ["O", 0.33, 0.3547, 0.4908], ["O", 0.8583, 0.7201, 0.3001], ["O", 0.2064, 0.379, 0.68], ["Sc", 0.0684, 0.8424, 0.4851], ["O", 0.6646, 0.7083, 0.7895], ["O", 0.928, 0.8835, 0.5955], ["O", 0.0854, 0.2514, 0.3974], ["O", 0.5483, 0.6024, 0.5258], ["Mg", 0.8286, 0.5348, 0.4593], ["O", 0.1251, 0.5723, 0.7322], ["O", 0.9596, 0.1348, 0.6937], ["Sc", 0.0181, 0.2993, 0.633], ["Sc", 0.116, 0.8716, 0.6011], ["Mg", 0.7611, 0.7275, 0.5481], ["O", 0.523, 0.3825, 0.8205], ["O", 0.8289, 0.5066, 0.7655], ["Sc", 0.8063, 0.1687, 0.7326], ["Sc", 0.5118, 0.5593, 0.8269], ["O", 0.3701, 0.7819, 0.5114], ["O", 0.8482, 0.3543, 0.4302], ["Sc", 0.1449, 0.3583, 0.7541], ["O", 0.1496, 0.1867, 0.7796], ["O", 0.792, 0.0201, 0.7869], ["O", 0.2378, 0.9736, 0.5357], ["Sc", 0.4872, 0.0184, 0.788], ["Sc", 0.4957, 0.5776, 0.658], ["Mg", 0.1083, 0.0919, 0.4072], ["Sc", 0.3256, 0.9692, 0.384], ["H", 0.8591, 0.8021, 0.2867], ["H", 0.5924, 0.5518, 0.1879], ["H", 0.8927, 0.4047, 0.2575], ["H", 0.7842, 0.1872, 0.3186], ["H", 0.8641, 0.4236, 0.8988], ["H", 0.5978, 0.1207, 0.8862], ["H", 0.5856, 0.6948, 0.9216], ["H", 0.88, 0.0568, 0.924]]}, "structure_after_r2scan": {"lattice_angstrom": [[10.97, 0.0, 0.0], [-5.485, 9.5, 0.0], [0.0, 0.0, 25.576]], "sites_fractional": [["W", 0.1665, 0.6515, 0.0637], ["S", 0.8332, 0.3173, 0.0021], ["S", 0.8328, 0.3183, 0.125], ["W", 0.3326, 0.9845, 0.0638], ["S", 0.0004, 0.652, 0.002], ["S", 0.9994, 0.6511, 0.1248], ["W", 0.1669, 0.1514, 0.0641], ["S", 0.8328, 0.8184, 0.0023], ["S", 0.833, 0.8179, 0.1253], ["W", 0.3318, 0.4836, 0.0642], ["S", 0.0003, 0.1515, 0.0032], ["S", 0.9996, 0.1513, 0.1253], ["W", 0.4994, 0.8193, 0.0641], ["S", 0.1663, 0.4845, 0.0025], ["S", 0.1657, 0.4848, 0.1255], ["W", 0.4998, 0.3183, 0.0637], ["S", 0.1662, 0.985, 0.0024], ["S", 0.166, 0.9842, 0.1253], ["W", 0.667, 0.6515, 0.0638], ["S", 0.3329, 0.3181, 0.0025], ["S", 0.3334, 0.3178, 0.1255], ["W", 0.8323, 0.9843, 0.064], ["S", 0.4984, 0.6512, 0.0036], ["S", 0.4996, 0.652, 0.1248], ["W", 0.6663, 0.1511, 0.0637], ["S", 0.3331, 0.8183, 0.0024], ["S", 0.3323, 0.8183, 0.1254], ["W", 0.8334, 0.4846, 0.0631], ["S", 0.4995, 0.1513, 0.0023], ["S", 0.4997, 0.1515, 0.125], ["W", 0.9994, 0.8181, 0.0637], ["S", 0.6662, 0.4849, 0.002], ["S", 0.6681, 0.4845, 0.1246], ["W", 0.9996, 0.3183, 0.0639], ["S", 0.6659, 0.9842, 0.0024], ["S", 0.6663, 0.9853, 0.1254], ["Mg", 0.167, 0.7648, 0.693], ["O", 0.4305, 0.3919, 0.6088], ["O", 0.6527, 0.5547, 0.6914], ["Mg", 0.8128, 0.6945, 0.6466], ["O", 0.5762, 0.2356, 0.6338], ["Sc", 0.2808, 0.1647, 0.4899], ["O", 0.2203, 0.0381, 0.6451], ["O", 0.8701, 0.4713, 0.2777], ["Sc", 0.8232, 0.9577, 0.6421], ["O", 0.4998, 0.8502, 0.7967], ["Sc", 0.6346, 0.264, 0.4642], ["O", 0.5852, 0.4298, 0.3193], ["Sc", 0.2029, 0.6441, 0.5634], ["Mg", 0.3269, 0.4337, 0.5518], ["Mg", 0.6433, 0.8471, 0.7443], ["O", 0.6671, 0.9961, 0.6833], ["O", 0.3596, 0.3982, 0.3687], ["O", 0.9044, 0.6002, 0.3832], ["O", 0.8514, 0.1201, 0.5914], ["Sc", 0.8419, 0.7072, 0.7568], ["O", 0.3983, 0.6241, 0.4294], ["Mg", 0.6125, 0.3582, 0.7021], ["O", 0.7192, 0.8721, 0.5099], ["Mg", 0.5654, 0.0021, 0.4147], ["O", 0.2004, 0.8435, 0.3204], ["Sc", 0.5057, 0.526, 0.45], ["Mg", 0.7187, 0.515, 0.2619], ["Mg", 0.7213, 0.5728, 0.3661], ["Mg", 0.0074, 0.5225, 0.8023], ["O", 0.9609, 0.319, 0.7808], ["Mg", 0.7782, 0.875, 0.8443], ["Mg", 0.4236, 0.9867, 0.5346], ["O", 0.3285, 0.0441, 0.8071], ["O", 0.0629, 0.8147, 0.7413], ["Mg", 0.401, 0.088, 0.6752], ["O", 0.6378, 0.2118, 0.7485], ["Mg", 0.0059, 0.7791, 0.3436], ["Mg", 0.9544, 0.3734, 0.5045], ["O", 0.1467, 0.5129, 0.4804], ["O", 0.029, 0.4512, 0.5797], ["O", 0.3608, 0.6108, 0.5916], ["O", 0.2887, 0.1304, 0.4107], ["O", 0.8721, 0.4029, 0.8601], ["Sc", 0.8643, 0.1753, 0.4108], ["O", 0.6236, 0.7031, 0.886], ["Mg", 0.843, 0.1851, 0.8405], ["O", 0.1737, 0.7083, 0.8214], ["O", 0.9634, 0.9035, 0.3838], ["Sc", 0.1337, 0.8653, 0.8107], ["Sc", 0.4458, 0.4993, 0.303], ["Mg", 0.2831, 0.7149, 0.3259], ["O", 0.3244, 0.5107, 0.7949], ["Mg", 0.6952, 0.1474, 0.627], ["Mg", 0.906, 0.5427, 0.58], ["Mg", 0.533, 0.76, 0.3753], ["Mg", 0.6963, 0.3513, 0.8118], ["O", 0.5299, 0.1474, 0.3891], ["O", 0.3805, 0.9182, 0.7124], ["O", 0.1817, 0.8281, 0.4316], ["O", 0.4591, 0.7021, 0.7038], ["O", 0.7776, 0.3969, 0.5224], ["O", 0.8221, 0.2388, 0.3366], ["O", 0.8996, 0.177, 0.4893], ["O", 0.639, 0.7628, 0.616], ["O", 0.8372, 0.8473, 0.7037], ["Mg", 0.942, 0.5038, 0.6983], ["Mg", 0.7244, 0.0497, 0.5269], ["O", 0.853, 0.7207, 0.4787], ["O", 0.9782, 0.6612, 0.6497], ["Sc", 0.5888, 0.37, 0.5756], ["O", 0.4351, 0.6692, 0.309], ["Sc", 0.9416, 0.4538, 0.3576], ["O", 0.2619, 0.7987, 0.6213], ["O", 0.6516, 0.684, 0.3975], ["Mg", 0.9741, 0.0203, 0.7529], ["Mg", 0.4718, 0.2929, 0.3761], ["Sc", 0.4614, 0.8442, 0.6528], ["O", 0.7418, 0.5671, 0.5869], ["O", 0.1517, 0.5504, 0.3697], ["O", 0.0557, 0.7056, 0.5406], ["O", 0.5891, 0.0693, 0.4844], ["O", 0.8463, 0.0498, 0.8894], ["O", 0.6242, 0.431, 0.4291], ["Sc", 0.5232, 0.7576, 0.5448], ["O", 0.8606, 0.3153, 0.6678], ["O", 0.554, 0.5217, 0.2306], ["O", 0.637, 0.1502, 0.8462], ["Sc", 0.2638, 0.6976, 0.4442], ["O", 0.4068, 0.8456, 0.3839], ["Sc", 0.2595, 0.2383, 0.6467], ["Sc", 0.3205, 0.6882, 0.772], ["O", 0.4021, 0.2508, 0.7106], ["O", 0.4796, 0.2343, 0.5163], ["Sc", 0.3486, 0.2275, 0.7847], ["O", 0.9444, 0.8617, 0.8178], ["Sc", 0.8047, 0.8525, 0.4346], ["O", 0.1502, 0.2449, 0.5795], ["O", 0.5562, 0.9673, 0.5845], ["Mg", 0.9881, 0.0978, 0.5376], ["O", 0.0608, 0.0352, 0.4793], ["Sc", 0.2163, 0.4242, 0.4152], ["O", 0.7149, 0.9649, 0.4009], ["O", 0.3071, 0.3596, 0.4778], ["O", 0.8285, 0.6997, 0.2974], ["O", 0.2102, 0.3792, 0.6758], ["Sc", 0.0667, 0.8475, 0.4851], ["O", 0.6723, 0.7125, 0.788], ["O", 0.9277, 0.88, 0.5921], ["O", 0.056, 0.2394, 0.3909], ["O", 0.5413, 0.5871, 0.5227], ["Mg", 0.8351, 0.5395, 0.4573], ["O", 0.1336, 0.5758, 0.729], ["O", 0.9631, 0.1363, 0.6891], ["Sc", 0.0233, 0.3, 0.6279], ["Sc", 0.1168, 0.8724, 0.5993], ["Mg", 0.7577, 0.7257, 0.5446], ["O", 0.5298, 0.3886, 0.8175], ["O", 0.839, 0.5142, 0.7632], ["Sc", 0.8133, 0.1727, 0.7284], ["Sc", 0.5186, 0.5647, 0.8252], ["O", 0.3619, 0.7857, 0.5129], ["O", 0.8524, 0.3574, 0.4301], ["Sc", 0.1522, 0.3656, 0.7503], ["O", 0.1556, 0.1927, 0.776], ["O", 0.7997, 0.0247, 0.784], ["O", 0.2369, 0.9835, 0.5342], ["Sc", 0.4948, 0.0233, 0.7836], ["Sc", 0.4992, 0.5794, 0.6543], ["Mg", 0.0964, 0.091, 0.402], ["Sc", 0.3104, 0.9675, 0.3787], ["H", 0.808, 0.7741, 0.2916], ["H", 0.5573, 0.5892, 0.2058], ["H", 0.8546, 0.3811, 0.2659], ["H", 0.7231, 0.2115, 0.3368], ["H", 0.8713, 0.4321, 0.8954], ["H", 0.6053, 0.1231, 0.8816], ["H", 0.5891, 0.708, 0.92], ["H", 0.9131, 0.0696, 0.9168]]}, "definitions": "The barrier for holes is the channel's valence edge less the insulator's, and that for electrons is the insulator's conduction edge less the channel's. By our own rule, the glass's valence edge passes over one filled level for every 20 anions, which in oxides usually puts it 0.2 to 0.7 eV under the highest, and with nitrogen can put it further. Its conduction edge passes over up to as many empty levels that are spread over fewer than ten atoms.", "run_times": ["r²SCAN and HSE06 on the channel in our DFT code, 2 runs (3 to 12 atoms): 22 to 28 s each on 16 vCPUs (AMD EPYC, Intel Xeon).", "melt, quench and vibrations of the glass with PET-MAD, 6 runs (117 atoms): 1,901 to 2,045 s each on 4 vCPUs (AMD EPYC).", "r²SCAN relaxation of the glass in our DFT code, 6 runs (117 atoms): 92 to 457 s each on 16 vCPUs (AMD EPYC, Intel Xeon).", "levels of the glass in our DFT code, once with HSE06 and twice with dielectric-dependent PBE0, 6 runs (117 atoms): 309 to 605 s each on 16 vCPUs (AMD EPYC, Intel Xeon).", "melt and quench of the film with PET-MAD, 16 runs (138 atoms): 1,009 to 2,768 s each on 4 vCPUs (AMD EPYC, Intel Xeon).", "relaxation of the sheet on the film with PET-MAD and D3, 16 runs (174 atoms): 418 to 771 s each on 4 vCPUs (AMD EPYC).", "r²SCAN+rVV10 relaxation of the stack in our DFT code, 16 runs (174 atoms): 67 to 212 s each on 16 vCPUs (AMD EPYC, Intel Xeon)."]}